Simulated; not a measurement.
{"formula": "Rb6HgSe4", "space_group": "P6_3mc", "property": "surface energy and band edges", "of": {"face": "(1 0 -1 1)", "terminations": ["Rb, with Rb3Se2 at 0.14 Å beneath it as cut", "Rb, with Se at 1.34 Å beneath it as cut"]}, "method": {"name": "r²SCAN+rVV10 on a slab", "program": "dft"}, "notes": ["The cut breaks 10.6 Rb–Se (3.35 to 3.66 Å) and 0.8 Hg–Se (2.73 Å) bonds per nm², for the two new faces together.", "The slab's two sides differ, so its energy and stress are their means, and any pair of numbers is in the order of the terminations.", "The slab is bare and stoichiometric. A learned potential (PET-OMat) chose its cut.", "The values leave out spin–orbit coupling.", "The remaining notes are on the crystal's structure and ground state.", "The gap in r²SCAN+rVV10 is typically 20 to 30% too narrow, by our tests."], "caution": "Some of these results are doubtful; see the notes after them.", "structure": {"cell": {"a": 10.73, "c": 8.102}, "sites": [["Rb", "6c", 0.1494, 0.8506, 0], ["Rb", "6c", 0.4756, 0.5244, 0.3185], ["Hg", "2b", "1/3", "2/3", 0.6949], ["Se", "2b", "1/3", "2/3", 0.0345], ["Se", "6c", 0.1931, 0.8069, 0.595]], "relaxed_in": "r²SCAN+rVV10", "starting_structure": "a calculated one from the Materials Project", "slab": {"atoms": 66, "thickness_A": 18.3, "surface_cell": {"a": 10.73, "b": 13.45, "gamma": 66.5}}}, "values": {"mean_surface_energy_J_per_m2": null, "ionisation_energy_eV": null, "electron_affinity_eV": null}, "ground_state": {"method": "r²SCAN+rVV10", "program": "dft", "energy_above_hull_meV_per_atom": 0, "magnetic_order": "none"}, "notes_on_the_results": {"notes": ["As cut, the slab has an electric field inside, from a polar cut or from charge that passes between its sides, and it wasn't relaxed. Another termination of this face needn't have one. Such a field tilts a slab's levels, and makes its energy depend on its thickness. So its figures are unreliable, and none is given as a value."], "on_the_method": {"known_error": "None applies, since it gives no value."}}, "run_times": {"this_property": ["The learned potential PET-OMat, first guess at the structure, which DFT may not use (22 atoms): 9 s on 4 vCPUs (Intel Xeon).", "The learned potential PET-OMat, screening and relaxations of candidate slabs, 4 runs (at most 128 atoms): from 77 s (1 face) to 5.5 min (12 faces) on 16 vCPUs (Intel Xeon), summing to 10 min.", "r²SCAN+rVV10 relaxation in a fixed cell, 8 runs (cell with vacuum): from 24 s (44 atoms, 2 k-points, 4 steps) to 5.8 min (132 atoms, 4 k-points, 7 steps) on 16 vCPUs, summing to 13 min.", "r²SCAN+rVV10 single point, 22 runs: from 16 s (44 atoms, 4 k-points, cell with vacuum) to 7.8 min (132 atoms, 15 k-points, cell with vacuum) on 16 vCPUs, summing to 36 min.", "r²SCAN+rVV10 single point, 3 runs (22 atoms): from 42 s (16 k-points) to 70 s (30 k-points) on 4 vCPUs (Intel Xeon), summing to 2.7 min.", "r²SCAN+rVV10 single point with band energies, 4 runs (6 k-points, cell with vacuum): from 1.8 min (66 atoms, bands at 10 k-points) to 7.1 min (132 atoms, bands at 10 k-points) on 16 vCPUs (AMD EPYC), summing to 13 min.", "r²SCAN+rVV10 single point with band energies, 2 runs (22 atoms, bands at 1 k-point): 24 s (12 k-points) and 39 s (3×3×3 k-mesh) on 4 vCPUs (Intel Xeon).", "HSE06 single point (22 atoms, 3×3×3 k-mesh): 37 s on 32 vCPUs (Intel Xeon).", "HSE06 single point, 4 runs (cell with vacuum): from 79 s (44 atoms, 2 k-points) to 8.8 min (88 atoms, 2 k-points) on 16 vCPUs, summing to 15 min.", "Together these used 24 vCPU-hours.", "These runs were for 6 cuts of its faces together."]}}